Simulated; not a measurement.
{"formula": "MgCuAs", "space_group": "P4/nmm", "property": "band gap under pressure", "method": {"name": "r²SCAN, from cells of slightly less and more volume with the shape and atoms relaxed, at 0 K", "program": "dft", "known_error": "In our tests of r²SCAN on nine mostly stiff crystals without moments, the gap's dE/d ln V was on average 1.0 eV from the measured one and its dE/dP 7 meV per GPa, though a soft crystal's error per GPa can be many times that."}, "notes": ["The remaining notes are on the crystal's structure and ground state.", "A real form can lie above another if it is made at high pressure or temperature. DFT can also misrank two forms, as r²SCAN puts rutile above anatase, and hcp Co above bcc."], "caution": "Some of these results are doubtful; see the notes after them.", "structure": {"origin_choice": 2, "cell": {"a": 3.961, "c": 6.266}, "sites": [["Mg", "2c", 0.25, 0.25, 0.3209], ["Cu", "2a", 0.75, 0.25, 0], ["As", "2c", 0.25, 0.25, 0.7466]], "relaxed_in": "r²SCAN", "starting_structure": "a calculated one from the Materials Project"}, "values": {"gap_slope_with_pressure_meV_per_GPa": null, "gap_slope_with_log_volume_eV": null, "least_direct_gap_slope_with_log_volume_eV": -5.0, "hydrostatic_bulk_modulus_GPa": 86.0}, "ground_state": {"method": "r²SCAN", "program": "dft", "energy_above_hull_meV_per_atom": 22, "band_gap_eV": 0.12, "magnetic_order": "none"}, "notes_on_the_results": {"notes": ["With 1% less and more volume (steps of 0.01 in ln V), and the shape and atoms relaxed, the pressure changes by +0.88 and −0.84 GPa, which is a bulk modulus of 86.0 GPa. Each 1% of volume changes a by 0.38% and c by 0.25%.", "The r²SCAN gap changes by +14 meV when squeezed and by −50 meV when stretched. Those make no single slope, as the bottom of the conduction bands moves to another k-point when squeezed. The squeezed side alone gives a dE/d ln V of −1.36 eV and the stretched side −4.97, and neither counts as a result.", "The least direct gap changes by +50 meV when squeezed and by −50 meV when stretched, so its dE/d ln V is −5.00 eV and its dE/dP is 58.2 meV per GPa.", "The remaining notes are on the crystal's structure and ground state.", "Another structure of this formula, in space group Pnma, lies 7 meV per atom below the crystal.", "In r²SCAN, a gap as narrow as this crystal's is often half the real one, or less."]}, "run_times": {"this_property": ["r²SCAN relaxation in a fixed cell, 5 runs (6 atoms, 384 k-points): from 8 s (1 step) to 14 s (4 steps) on 4 vCPUs (AMD EPYC), summing to 52 s.", "r²SCAN single point with band energies, 3 runs (6 atoms): from 11 s (216 k-points, bands at 144 k-points) to 13 s (384 k-points, bands at 209 k-points) on 4 vCPUs (AMD EPYC), summing to 36 s.", "Together these used 5.9 vCPU-minutes."]}}